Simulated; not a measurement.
{"formula": "K3B6O10Br", "space_group": "R3m", "property": "relaxed structure and ground state", "method": {"name": "rev-vdW-DF2", "program": "VASP 6.6.1", "in_general": "The crystal is relaxed with density functional theory in VASP, a plane-wave PAW code, using rev-vdW-DF2, a nonlocal van der Waals functional, with spin. DFT starts from a learned potential's guess (PET-MAD or PET-OMat) where that lies near the starting structure, and from the starting structure too where the guess goes far. A few collinear magnetic orders are tried wherever a moment survives, and the relaxation keeps the starting symmetry unless such an order lowers it. All this is at 0 K, for perfectly ordered crystals, without zero-point energy, spin–orbit coupling or a Hubbard U. VASP gives the energies, forces and stresses, and our own optimiser moves the atoms and the cell, with the stress corrected for the finite cutoff."}, "values": {"volume_Å3_per_atom": 13.12, "density_g_per_cm3": 2.67, "formation_energy_eV_per_atom": -2.468, "band_gap_eV": 5.11, "least_direct_gap_eV": 5.11, "magnetic_order": "none"}, "structure": {"cell": {"a": 10.145, "c": 8.83}, "sites": [["K", "9b", 0.1527, 0.8473, 0], ["B", "9b", 0.1505, 0.8495, 0.5546], ["B", "9b", 0.2462, 0.7538, 0.3362], ["O", "3a", 0, 0, 0.6608], ["O", "9b", 0.2232, 0.7768, 0.4949], ["O", "18c", 0.0995, 0.4319, 0.2574], ["Br", "3a", 0, 0, 0.2214]], "relaxed_in": "rev-vdW-DF2", "starting_structure": "a measured one from the Crystallography Open Database", "before_relaxation": {"space_group": "R3m", "cell": {"a": 10.125, "c": 8.869}, "sites": [["K", "9b", 0.1531, 0.8469, 0], ["B", "9b", 0.1499, 0.8501, 0.5553], ["B", "9b", 0.2463, 0.7537, 0.3378], ["O", "3a", 0, 0, 0.6652], ["O", "9b", 0.2218, 0.7782, 0.4939], ["O", "18c", 0.1006, 0.4331, 0.2584], ["Br", "3a", 0, 0, 0.2214]]}}, "measured": ["Measured at an unlisted temperature: a = 10.125 Å and c = 8.869 Å (Xia et al., Journal of Applied Crystallography, 2016; COD 2300613). The relaxed volume is 0.1% smaller. In the measured cell, the relaxed fractional coordinates put every atom within 0.04 Å of its measured place."], "notes_on_the_results": {"notes": ["Relaxed K₃B₆O₁₀Br: space group R3m, 20 atoms in the primitive cell, 13.12 Å³ per atom, 2.67 g/cm³", "Neighbours: K has 6 O (4 at 2.79 and 2 at 2.84 Å) and 2 Br at 3.32 Å. B1 has 3 O (2 at 1.37 and 1 at 1.38 Å). B2 has 4 O (1 at 1.46, 2 at 1.47 and 1 at 1.53 Å). O1 has 3 B at 1.53 Å. O2 and O3 have 2 B at 1.37 to 1.47 Å (124 to 129° apart) and 2 K at 2.79 to 2.84 Å. Br has 6 K at 3.32 Å. The shortest K–B distance is 3.14 Å.", "Formation energy: −2.468 eV per atom, from bcc K (space group Im-3m), α-rhombohedral B (space group R-3m), O₂ molecules and solid Br₂ (space group Cmce).", "Magnetism: no moments survive from a start with parallel spins.", "Band gap (rev-vdW-DF2): 5.11 eV, direct, at Γ."]}, "run_times": {"this_calculation": ["VASP, rev-vdW-DF2 single point, 2 runs (20 atoms): 53 s (3×3×3 k-mesh, spin-polarised, light settings) and 66 s (100 k-points) on 32 vCPUs (AMD EPYC).", "The learned potential PET-OMat, finite-difference Hessian to precondition DFT's relaxation (20 atoms): 17 s on 4 vCPUs (AMD EPYC).", "VASP, rev-vdW-DF2 relaxation (20 atoms, 3×3×3 k-mesh, 5 steps): 99 s on 32 vCPUs (AMD EPYC).", "VASP, rev-vdW-DF2 single point with band energies (20 atoms, 54 k-points, bands at 47 k-points): 91 s on 32 vCPUs (AMD EPYC).", "Together these used 2.8 vCPU-hours."]}}